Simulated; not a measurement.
{"material": "amorphous Zn₅₉In₂₃Si₁₈ oxide", "family": "amorphous oxide semiconductors", "design": {"base": "Zn", "second": "Si", "second_percent": 18, "third": "In", "third_percent": 23, "fourth": null, "fourth_percent": 0}, "nominal_atomic_percent": {"In": 10.02, "O": 56.43, "Si": 7.84, "Zn": 25.71}, "method": "One cell of this glass, which learned potentials quenched from the melt and DFT then relaxed. One cell's values scatter about the glass's. Springs kept the hot anions from pairing. So fast a quench leaves more disorder than a real glass has, and the composition may really crystallise or unmix. VASP then calculated the cells in r²SCAN+rVV10 at one k-point, without spin. A cell counts as relaxed if no force is over 0.15 eV/Å. A learned potential proposes how the ions follow a strain or a field, and directions in which it slides are pinned. That can leave one cell's modulus a fifth too high. The moduli are Voigt's averages, an upper bound. Neighbours are counted within 1.32 times the cation's usual distance to its three nearest anions, and their means are over the cations. The mean bond length averages each kind of bond's median. The formation energy is from the elements' crystals and molecules, whose runs had their own cutoff and k-meshes, with no correction. The electrons' responses are plain r²SCAN's. The spectrum is of independent electrons on a finer mesh, with the empty bands raised by HSE06's shift. Tauc's line is fitted where α is 30,000 to 200,000 per cm, and no gap is given where it ends well below the cells' lowest transitions. The index is at 633 nm, from ε∞ in a finite field, with that spectrum's dispersion.", "check_against_measurements": {"summary": "Against measurements on dense films and bulk glasses of oxides and oxynitrides, this method's mean error, and its root-mean-square error in a change, were: density 1% low and 5% (45 cases); Young's modulus 18% low and 21% (29 cases); index 1% high and 3% (34 cases); dielectric constant κ 3% low and 37% (76 cases); Tauc gap 13% low and 23% (31 cases, and 1 with no value). Over amorphous materials of all sorts, they were 1% high and 2% for 50 bond lengths, and 1% high and 13% for 53 coordination numbers. No formation energy or thermal conductivity was compared.", "properties": {"density": {"bar": "met", "least_change_taken_as_resolved": "12%"}, "Young's modulus": {"bar": "missed, with an error in a change of 21% (23% among films), against a bar of 11% and 64% for predicting no change", "least_change_taken_as_resolved": "26%"}, "refractive index": {"bar": "missed, with an error in a change of 4.1% among films, against a bar of 3.5% and 19% for predicting no change", "least_change_taken_as_resolved": "7%"}, "dielectric constant κ": {"bar": "missed, with an error in a change of 37% (45% among films), against a bar of 15% and 90% for predicting no change", "least_change_taken_as_resolved": "57%"}, "mean bond length": {"bar": "missed, with an error in a change of 2.7% among films, against a bar of 2% and 22% for predicting no change", "least_change_taken_as_resolved": "4%"}, "mean coordination number": {"bar": "missed, with an error in a change of 13% (15% among films), against a bar of 10% and 69% for predicting no change", "least_change_taken_as_resolved": "17%"}}}, "atoms_in_the_cell": {"In": 10, "O": 57, "Si": 8, "Zn": 26}, "density_g_per_cm3": 5.42, "youngs_modulus_gpa": 102.004, "mean_coordination": 4.636, "mean_bond_length_angstrom": 1.993, "formation_energy_ev_per_atom": -1.942, "bulk_modulus_gpa": 89.082, "shear_modulus_gpa": 38.958, "failures": [], "structure_from_the_learned_potential": {"cubic_cell_side_angstrom": 10.774, "positions_angstrom": {"In": [[4.08, 1.206, 3.807], [0.545, 8.159, 5.899], [0.146, 0.047, 8.43], [9.454, 10.471, 3.171], [6.249, 3.367, 6.451], [8.899, 1.778, 5.877], [5.971, 9.391, 8.381], [6.251, 6.762, 4.639], [3.746, 9.097, 5.003], [0.573, 4.987, 6.698]], "O": [[2.394, 9.679, 6.542], [10.101, 7.969, 10.259], [7.144, 3.656, 1.552], [2.1, 7.838, 4.449], [10.071, 6.437, 5.648], [9.589, 2.553, 1.709], [7.972, 0.111, 4.727], [7.593, 3.046, 4.769], [1.508, 6.836, 7.308], [6.041, 1.601, 10.578], [5.279, 8.719, 0.883], [7.734, 10.0, 9.228], [8.492, 2.907, 10.134], [9.269, 5.05, 0.739], [10.368, 9.03, 7.54], [5.262, 10.683, 5.222], [4.148, 5.543, 7.883], [10.667, 1.209, 6.766], [4.334, 10.434, 8.272], [7.971, 6.98, 8.379], [1.713, 6.058, 10.247], [8.285, 9.777, 1.68], [4.267, 2.623, 1.756], [2.273, 5.109, 5.116], [10.436, 4.33, 3.522], [5.105, 5.703, 3.282], [4.334, 2.986, 7.209], [6.56, 8.78, 3.982], [6.884, 6.6, 0.448], [4.962, 3.012, 4.459], [9.523, 3.9, 6.427], [4.711, 7.531, 5.898], [2.182, 0.936, 8.263], [5.687, 0.632, 2.307], [7.051, 9.21, 6.579], [4.273, 6.291, 0.371], [6.715, 4.32, 8.53], [5.413, 7.631, 9.229], [1.286, 2.343, 2.49], [9.937, 0.492, 10.138], [3.92, 3.516, 9.73], [2.39, 5.318, 1.94], [10.146, 5.082, 8.729], [2.46, 1.533, 5.033], [0.384, 10.223, 1.771], [6.843, 5.504, 6.198], [2.011, 3.844, 7.893], [0.106, 7.271, 2.667], [3.274, 10.076, 3.167], [1.369, 2.726, 10.654], [3.708, 0.491, 0.376], [7.892, 5.919, 3.459], [0.058, 9.745, 4.559], [1.881, 9.37, 9.139], [2.365, 7.96, 1.143], [10.123, 1.633, 4.031], [7.625, 1.975, 7.544]], "Si": [[8.621, 3.557, 0.822], [6.722, 9.939, 5.149], [2.689, 6.396, 0.734], [3.632, 4.077, 8.221], [4.975, 1.34, 1.0], [10.625, 2.817, 3.007], [5.496, 7.326, 0.054], [2.794, 10.152, 8.049]], "Zn": [[9.025, 9.584, 10.719], [3.504, 9.525, 1.209], [0.986, 7.583, 9.05], [8.805, 4.657, 4.681], [8.67, 6.065, 6.872], [0.823, 4.343, 9.757], [1.432, 9.221, 3.17], [9.499, 6.07, 2.425], [6.448, 2.971, 3.213], [7.853, 1.175, 9.436], [1.422, 6.105, 3.575], [6.54, 5.534, 2.003], [2.499, 3.422, 1.426], [2.562, 2.184, 6.75], [6.475, 9.56, 2.141], [3.206, 6.443, 6.408], [8.665, 3.758, 8.333], [6.074, 6.121, 8.065], [0.86, 0.601, 5.184], [2.898, 1.781, 9.888], [0.384, 1.208, 0.765], [5.91, 3.375, 9.914], [8.97, 6.333, 9.978], [0.371, 8.28, 1.048], [8.58, 8.729, 7.853], [3.83, 4.566, 4.122]]}}, "structure_relaxed_by_dft": {"cubic_cell_side_angstrom": 10.688, "positions_angstrom": {"In": [[3.754, 1.301, 3.603], [0.708, 8.022, 5.893], [0.364, 10.465, 8.502], [9.41, 10.306, 3.088], [6.039, 3.325, 6.018], [8.774, 1.871, 5.742], [6.157, 8.873, 8.11], [6.313, 6.787, 4.735], [3.818, 9.066, 4.914], [0.677, 4.837, 6.704]], "O": [[2.413, 9.533, 6.498], [9.863, 7.765, 10.212], [7.071, 3.633, 1.413], [2.253, 7.677, 4.456], [10.031, 6.334, 5.736], [9.459, 2.452, 1.787], [7.803, 0.287, 4.38], [7.57, 3.1, 4.518], [1.622, 6.69, 7.313], [5.858, 1.77, 10.352], [5.133, 8.726, 0.829], [7.694, 10.133, 8.897], [8.587, 2.687, 9.981], [9.335, 4.865, 0.663], [10.263, 8.648, 7.581], [5.151, 0.107, 5.077], [4.281, 5.358, 7.632], [10.079, 0.57, 6.789], [4.535, 10.085, 8.112], [7.642, 7.3, 8.267], [1.644, 5.944, 10.34], [8.231, 9.655, 1.562], [4.114, 2.637, 1.671], [2.294, 5.0, 5.115], [10.396, 4.284, 3.537], [5.099, 5.848, 3.35], [4.461, 2.794, 7.275], [6.293, 8.798, 3.843], [6.803, 6.676, 0.616], [4.835, 2.989, 4.246], [9.647, 3.664, 6.416], [4.832, 7.618, 6.027], [2.293, 0.785, 8.195], [5.682, 0.775, 2.165], [7.129, 9.329, 6.26], [4.219, 6.206, 0.554], [7.072, 4.757, 9.191], [5.203, 7.42, 9.21], [1.297, 2.274, 2.471], [10.108, 0.287, 10.149], [3.891, 3.613, 9.708], [2.398, 5.239, 2.102], [10.031, 5.256, 8.56], [2.277, 1.46, 5.027], [0.438, 10.057, 1.835], [6.841, 5.295, 6.163], [2.099, 3.65, 7.766], [0.085, 7.151, 2.715], [3.223, 10.017, 3.09], [1.215, 2.789, 10.55], [3.582, 0.536, 0.287], [7.897, 5.971, 3.525], [0.007, 9.503, 4.557], [2.036, 9.117, 9.094], [2.266, 7.893, 1.248], [10.121, 1.557, 4.079], [7.393, 2.25, 7.336]], "Si": [[8.58, 3.396, 0.735], [6.582, 10.036, 4.894], [2.632, 6.335, 0.885], [3.672, 3.978, 8.135], [4.855, 1.398, 0.868], [10.548, 2.756, 3.044], [5.37, 7.28, 0.113], [2.975, 9.913, 8.004]], "Zn": [[8.822, 9.505, 10.417], [3.345, 9.486, 1.099], [0.946, 7.354, 9.059], [8.707, 4.856, 5.002], [9.212, 6.807, 7.419], [0.371, 4.46, 10.006], [1.452, 8.946, 3.143], [9.459, 5.844, 2.416], [6.489, 2.53, 3.036], [7.359, 1.332, 9.124], [1.276, 5.928, 3.684], [6.538, 5.465, 2.143], [2.373, 3.45, 1.325], [2.79, 2.011, 6.678], [6.409, 9.537, 1.991], [3.292, 6.406, 6.304], [8.571, 3.828, 8.209], [6.143, 5.958, 7.971], [0.745, 0.444, 5.276], [2.75, 1.908, 9.741], [0.441, 1.143, 0.827], [5.836, 3.729, 10.162], [8.345, 6.338, 10.009], [0.182, 8.176, 1.062], [8.742, 9.796, 7.17], [3.768, 4.637, 3.885]]}}, "run_times": ["melt and quench on the learned potential PET-MAD-S 1.6 (with VASP's single points, to correct its pressure), 6 runs (101 atoms): 3,022 to 7,233 s each on 16 vCPUs (AMD EPYC, Intel Xeon).", "r²SCAN+rVV10 relaxation in VASP, 6 runs (101 atoms): 592 to 5,681 s each on 16 vCPUs (AMD EPYC, Intel Xeon).", "r²SCAN response to a field in VASP, 4 runs (101 atoms): 1,991 to 3,301 s each on 16 vCPUs (AMD EPYC).", "r²SCAN+rVV10 force constants in VASP, 4 runs (101 atoms): 1,629 to 2,398 s each on 16 vCPUs (AMD EPYC, Intel Xeon).", "r²SCAN+rVV10 elastic constants in VASP, 6 runs (101 atoms): 2,196 to 3,636 s each on 16 vCPUs (AMD EPYC, Intel Xeon).", "HSE06 levels in VASP, 4 runs (101 atoms): 230 to 367 s each on 16 vCPUs (Intel Xeon).", "r²SCAN optical spectrum in VASP, 4 runs (101 atoms): 1,594 to 2,278 s each on 16 vCPUs (AMD EPYC, Intel Xeon)."]}